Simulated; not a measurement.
{"material": "ScSi on GaP(110)", "family": "semiconductors under one contact", "design": {"semiconductor": "GaP", "face": "(110)", "contact": "ScSi"}, "name": "ScSi on GaP(110)", "semiconductor": "GaP", "semiconductor_face": "(110)", "contact": "ScSi", "contact_structure": "CrB type", "contact_space_group": "Cmcm", "spin": "none, so any magnetic order is left out", "terminating_element": null, "segregated_element": null, "method": "Periodic cells of alternating semiconductor and contact, each with two interfaces and its own orientation of the contact, which takes the strain. The learned potential PET-MAD chose each cell's endings and arrangement. Our DFT code then relaxed all but the semiconductor's middle in r²SCAN (PAW, 480 eV). A barrier joins r²SCAN's Fermi level to the bulk's HSE06 band edges through the electrostatic potential in that middle, with spin–orbit coupling in the valence edge. It and the interface energy are means of the cell's two interfaces. The interface energy is against the bulk semiconductor and the strained contact, whose strain energy is the learned potential's, at the chemical potentials given, which are in the middle of any range that is left free, and against the pure element for any added atoms. That with no reservoir has each cell at the potentials that favour it least, of those that the two crystals allow. A relaxation has settled once its forces are under 0.12 eV/Å and the next step promises under 0.03 eV, or once they are under 0.35 eV/Å and two steps have gained under 0.03 eV.", "check_against_measurements": {"summary": "The calculated electron barriers were compared with 84 published values, for cleanly laid metals and a few silicides on 16 semiconductors, and their difference between two semiconductors under one contact was 0.42 eV off (root mean square), or 0.38 eV without two partly finished cases. Diamond, SiC, GaN and ZnO were then set aside, as their barriers had been 0.6 to 1.2 eV off in separate checks of changing the contact, and on the other eleven it was 0.30 eV off, against 0.58 eV for predicting none, with barriers that were 0.16 eV too low on average, and nearly 0.4 eV on ZnS, ZnTe and CdTe. The difference between two contacts on one III–V crystal was worse than predicting none, and so was that between two nitrides or other such compounds on Si or Ge. On Ge, counting a later comparison, six of the seven contacts that were calculated under 0.35 eV measure 0.49 to 0.60. The ordered alloys, InAs, GaSb, AlSb, AlP, BP, BAs, BeTe, CdSe, the polar faces of CdS, compound contacts on any of these but Si and Ge, hole barriers, interface energies and the effect of changing the face are unchecked.", "properties": {"electron barrier": {"bar": "missed, with an error in a change of 0.42 eV, against a bar of 0.40 and 1.50 for predicting no change, once two partly finished cases are counted", "least_change_taken_as_resolved": "0.45 eV"}}, "failed": {"a barrier's change between two contacts on one III–V crystal": "an error in a change of 0.22 eV, against a bar of 0.40 and 0.17 for predicting no change", "a barrier's change between two nitrides or other such compounds on Si or Ge": "an error in a change of 0.36 eV, against a bar of 0.40 and 0.26 for predicting no change"}}, "notes": ["every interface is clean and at 0 K; the search lets the outer 3 to 4 Å of each crystal mix, which for a reactive metal can take up most or all of the contact, as that may be only 11 Å thick", "the search is short and can miss the lowest arrangement, and the barriers have no image lowering or band bending", "the k-mesh is shifted to leave out the zone's centre, so states at a band's very edge aren't sampled; a negative barrier means that the Fermi level lies in the band, and its size is rough", "VASP supplied the band edges' small steps from the k-mesh to the true extrema, and the spin–orbit shift"], "caution": "Some of these results are doubtful; see the notes after them.", "electron_barrier_eV": 0.63, "hole_barrier_eV": 1.61, "hse06_band_gap_eV": 2.23, "interface_energy_J_per_m2": -0.47, "interface_energy_with_no_reservoir_J_per_m2": 0.93, "values_are": "means over the cells", "cells_without_a_result": 0, "barrier_standard_error_eV": 0.42, "barrier_standard_error_is": "from these cells' scatter", "chemical_potentials_against_the_elements_eV": {"Ga": -0.53, "P": -0.53, "Sc": -0.89, "Si": -0.89}, "cells": [{"contact_face": "(110)", "contact_strains_percent": [5.2, 2.2], "area_angstrom2": 42.0, "formula": "Ga22P26Sc18Si12", "electron_barrier_eV": 0.2, "hole_barrier_eV": 2.03, "interface_energy_J_per_m2": -0.56, "k_mesh": [4, 4, 1], "largest_force_eV_per_angstrom": 0.026, "relaxation_settled": true, "thickest_mixed_layer_angstrom": 1.5, "contact_atoms": 30, "contact_atoms_over_3.6_angstrom_from_the_semiconductors": 16, "structure_from_the_learned_potential": {"lattice_angstrom": [[3.854, 5.45, 0.0], [-3.854, 5.45, 0.0], [1.893, 1.648, 36.266]], "species": ["Si", "Si", "Si", "Si", "Sc", "Sc", "Sc", "Sc", "P", "P", "Sc", "P", "P", "Ga", "Ga", "Ga", "Ga", "P", "P", "Ga", "P", "Ga", "P", "Ga", "P", "Ga", "P", "Ga", "P", "Ga", "P", "Ga", "P", "Ga", "P", "Ga", "P", "Ga", "P", "Ga", "P", "Ga", "P", "Ga", "P", "Ga", "P", "P", "P", "Ga", "Ga", "Ga", "Ga", "P", "P", "Sc", "P", "P", "Sc", "Sc", "Sc", "Sc", "Si", "Si", "Si", "Si", "Sc", "Sc", "Sc", "Sc", "Si", "Si", "Si", "Si", "Sc", "Sc", "Sc", "Sc"], "cartesian_positions_angstrom": [[0.022, 3.034, -14.885], [0.021, 8.484, -14.885], [1.952, 7.056, -14.226], [-1.903, 7.063, -14.204], [-1.905, 4.415, -13.434], [1.95, 4.41, -13.426], [-0.033, 1.693, -12.188], [0.082, 7.141, -12.194], [0.096, 9.825, -11.654], [-0.05, 4.374, -11.657], [1.951, 4.024, -10.196], [1.942, 6.872, -9.82], [-1.91, 6.96, -9.727], [-3.698, 5.552, -9.54], [-0.12, 5.546, -9.546], [1.938, 8.096, -7.806], [-1.919, 8.141, -7.606], [0.028, 9.525, -7.707], [-0.009, 4.077, -7.707], [-0.024, -0.006, -5.75], [-1.923, 6.77, -5.768], [0.033, 5.445, -5.749], [1.932, 6.82, -5.825], [1.927, 2.725, -3.854], [0.0, 9.538, -3.854], [-1.927, 2.725, -3.854], [0.0, 4.088, -3.854], [0.0, 0.0, -1.927], [-1.927, 6.812, -1.927], [0.0, 5.45, -1.927], [1.927, 6.812, -1.927], [-1.927, 8.175, 0.0], [0.0, 9.538, 0.0], [-1.927, 2.725, 0.0], [0.0, 4.088, 0.0], [0.0, 0.0, 1.927], [-1.927, 6.812, 1.927], [0.0, 5.45, 1.927], [1.927, 6.812, 1.927], [1.927, 2.725, 3.854], [0.0, 9.538, 3.854], [-1.927, 2.725, 3.854], [0.0, 4.088, 3.854], [0.023, -0.006, 5.75], [-1.929, 6.816, 5.822], [-0.03, 5.442, 5.751], [1.923, 6.771, 5.77], [-0.027, 9.52, 7.704], [0.015, 4.067, 7.703], [1.92, 8.14, 7.611], [-1.931, 8.085, 7.805], [3.709, 5.544, 9.536], [0.13, 5.54, 9.539], [1.917, 6.954, 9.731], [-1.936, 6.864, 9.821], [-1.937, 4.018, 10.21], [-0.088, 9.812, 11.654], [0.064, 4.359, 11.657], [0.037, 1.671, 12.194], [-0.066, 7.123, 12.191], [-1.94, 4.455, 13.433], [1.916, 4.453, 13.442], [1.914, 7.247, 14.201], [-1.939, 7.246, 14.223], [-0.013, 5.828, 14.902], [-0.01, 0.377, 14.902], [-0.019, 3.156, 15.827], [-0.005, 8.606, 15.827], [1.914, 5.916, 16.887], [-1.939, 5.915, 16.89], [1.915, 3.258, 17.836], [-1.94, 3.258, 17.841], [-0.01, 7.252, 18.432], [-0.012, 1.802, 18.431], [-0.01, 4.593, 19.387], [-0.014, 10.043, 19.392], [1.915, 7.353, 20.44], [-1.938, 7.352, 20.438]]}, "structure_relaxed_in_r2scan": {"lattice_angstrom": [[3.854, 5.45, 0.0], [-3.854, 5.45, 0.0], [1.902, 1.781, 36.232]], "species": ["Si", "Si", "Si", "Si", "Sc", "Sc", "Sc", "Sc", "P", "P", "Sc", "P", "P", "Ga", "Ga", "Ga", "Ga", "P", "P", "Ga", "P", "Ga", "P", "Ga", "P", "Ga", "P", "Ga", "P", "Ga", "P", "Ga", "P", "Ga", "P", "Ga", "P", "Ga", "P", "Ga", "P", "Ga", "P", "Ga", "P", "Ga", "P", "P", "P", "Ga", "Ga", "Ga", "Ga", "P", "P", "Sc", "P", "P", "Sc", "Sc", "Sc", "Sc", "Si", "Si", "Si", "Si", "Sc", "Sc", "Sc", "Sc", "Si", "Si", "Si", "Si", "Sc", "Sc", "Sc", "Sc"], "cartesian_positions_angstrom": [[0.02, 3.04, -14.821], [0.007, 8.494, -14.82], [1.942, 7.067, -14.154], [-1.913, 7.074, -14.128], [-1.913, 4.404, -13.373], [1.94, 4.413, -13.356], [-0.04, 1.735, -12.086], [0.068, 7.185, -12.085], [0.088, 9.817, -11.63], [-0.062, 4.366, -11.631], [1.939, 4.036, -10.179], [1.938, 6.909, -9.844], [-1.916, 6.987, -9.742], [-3.706, 5.562, -9.55], [-0.126, 5.561, -9.551], [1.934, 8.118, -7.829], [-1.92, 8.147, -7.629], [0.022, 9.537, -7.697], [-0.007, 4.087, -7.697], [-0.023, -0.004, -5.774], [-1.923, 6.781, -5.752], [0.032, 5.446, -5.774], [1.931, 6.838, -5.813], [1.927, 2.725, -3.854], [0.0, 9.538, -3.854], [-1.927, 2.725, -3.854], [0.0, 4.088, -3.854], [0.0, 0.0, -1.927], [-1.927, 6.812, -1.927], [0.0, 5.45, -1.927], [1.927, 6.812, -1.927], [-1.927, 8.175, 0.0], [0.0, 9.538, 0.0], [-1.927, 2.725, 0.0], [0.0, 4.088, 0.0], [0.0, 0.0, 1.927], [-1.927, 6.812, 1.927], [0.0, 5.45, 1.927], [1.927, 6.812, 1.927], [1.927, 2.725, 3.854], [0.0, 9.538, 3.854], [-1.927, 2.725, 3.854], [0.0, 4.088, 3.854], [0.025, -0.016, 5.781], [-1.93, 6.826, 5.812], [-0.03, 5.434, 5.781], [1.924, 6.77, 5.754], [-0.019, 9.511, 7.698], [0.009, 4.061, 7.698], [1.922, 8.117, 7.642], [-1.932, 8.089, 7.837], [3.709, 5.516, 9.563], [0.13, 5.515, 9.564], [1.919, 6.943, 9.754], [-1.934, 6.873, 9.851], [-1.935, 3.998, 10.191], [-0.08, 9.744, 11.646], [0.061, 4.294, 11.648], [0.042, 1.632, 12.088], [-0.061, 7.082, 12.088], [-1.937, 4.5, 13.37], [1.917, 4.479, 13.384], [1.916, 7.256, 14.136], [-1.937, 7.271, 14.169], [-0.01, 5.849, 14.844], [-0.01, 0.4, 14.843], [-0.012, 3.15, 15.8], [-0.01, 8.599, 15.799], [1.917, 6.017, 16.845], [-1.939, 6.014, 16.849], [1.916, 3.34, 17.815], [-1.938, 3.332, 17.821], [-0.012, 7.316, 18.433], [-0.01, 1.871, 18.428], [-0.015, 4.642, 19.404], [-0.008, 10.088, 19.408], [1.916, 7.519, 20.439], [-1.938, 7.519, 20.443]]}}, {"contact_face": "(010)", "contact_strains_percent": [-0.8, -3.4], "area_angstrom2": 84.0, "formula": "Ga48P52Sc38Si24", "electron_barrier_eV": 1.05, "hole_barrier_eV": 1.19, "interface_energy_J_per_m2": -0.38, "rough_electron_barriers_at_the_semiconductors_upper_and_lower_faces_from_the_field_in_its_middle_eV": [0.81, 1.28], "depth_of_the_deepest_atom_whose_bonding_differs_from_the_bulks_angstrom": 3.8, "k_mesh": [4, 4, 1], "largest_force_eV_per_angstrom": 0.105, "relaxation_settled": true, "thickest_mixed_layer_angstrom": 2.4, "contact_atoms": 62, "contact_atoms_over_3.6_angstrom_from_the_semiconductors": 36, "structure_from_the_learned_potential": {"lattice_angstrom": [[7.707, 0.0, 0.0], [0.0, 10.9, 0.0], [-2.297, 0.172, 37.199]], "species": ["Si", "Si", "Si", "Si", "Si", "Si", "Sc", "Sc", "Sc", "Sc", "Sc", "Sc", "Sc", "P", "P", "P", "Sc", "Sc", "Sc", "Sc", "Sc", "P", "P", "Ga", "Ga", "P", "P", "P", "Ga", "Ga", "Ga", "P", "Ga", "Ga", "Ga", "Ga", "P", "Ga", "P", "P", "P", "Ga", "P", "Ga", "P", "Ga", "P", "Ga", "P", "Ga", "P", "Ga", "P", "Ga", "P", "Ga", "P", "Ga", "P", "Ga", "P", "Ga", "P", "Ga", "P", "Ga", "P", "Ga", "P", "Ga", "P", "Ga", "P", "Ga", "P", "Ga", "P", "Ga", "P", "Ga", "P", "Ga", "P", "Ga", "P", "Ga", "P", "Ga", "P", "Ga", "P", "Ga", "P", "Ga", "P", "Ga", "P", "P", "P", "P", "Ga", "Ga", "P", "Ga", "Ga", "Ga", "P", "Ga", "Ga", "Sc", "Sc", "P", "Ga", "P", "Ga", "P", "Ga", "P", "P", "P", "Sc", "Sc", "Sc", "Sc", "Sc", "Sc", "Sc", "Sc", "Sc", "Sc", "Sc", "Sc", "Si", "Si", "Si", "Si", "Si", "Si", "Si", "Si", "Si", "Si", "Si", "Si", "Sc", "Sc", "Sc", "Sc", "Sc", "Sc", "Sc", "Sc", "Sc", "Sc", "Sc", "Sc", "Si", "Si", "Si", "Si", "Si", "Si"], "cartesian_positions_angstrom": [[5.842, 10.244, -15.424], [1.972, 10.248, -15.406], [5.836, 2.994, -15.372], [1.971, 2.996, -15.358], [1.963, 6.61, -15.288], [5.848, 6.61, -15.282], [3.906, 1.175, -14.93], [0.052, 1.165, -14.918], [3.912, 8.437, -14.848], [3.904, 4.785, -14.678], [0.046, 4.795, -14.648], [0.062, 8.446, -14.669], [5.722, 10.357, -12.598], [0.047, 1.108, -12.472], [3.928, 1.218, -12.458], [3.858, 8.407, -12.361], [5.764, 6.566, -12.367], [2.019, 6.584, -12.332], [2.087, 10.383, -12.438], [1.95, 2.858, -12.193], [5.881, 2.863, -12.153], [3.894, 4.702, -11.961], [0.038, 4.756, -11.958], [0.123, 8.709, -11.507], [5.334, 8.816, -10.494], [2.129, 1.357, -9.81], [6.023, 1.542, -9.73], [1.752, 7.017, -9.713], [0.159, 10.856, -9.773], [3.64, 5.507, -9.647], [7.67, 5.517, -9.635], [5.622, 6.774, -9.448], [4.179, 11.004, -9.561], [1.937, 2.609, -7.792], [5.813, 2.731, -7.741], [1.927, 8.254, -7.688], [3.816, 4.04, -7.788], [5.796, 8.213, -7.522], [0.041, 4.067, -7.767], [-0.002, 9.58, -7.717], [3.885, 9.589, -7.636], [-0.022, 0.013, -5.774], [5.802, 6.745, -5.724], [0.052, 5.426, -5.806], [5.765, 1.393, -5.787], [3.834, 0.04, -5.729], [1.953, 6.818, -5.806], [3.846, 5.411, -5.821], [1.901, 1.37, -5.785], [1.927, 2.725, -3.854], [0.0, 9.538, -3.854], [1.927, 8.175, -3.854], [0.0, 4.088, -3.854], [5.781, 2.725, -3.854], [3.854, 9.538, -3.854], [5.781, 8.175, -3.854], [3.854, 4.088, -3.854], [3.854, 5.45, -1.927], [1.927, 1.362, -1.927], [3.854, 0.0, -1.927], [1.927, 6.812, -1.927], [0.0, 5.45, -1.927], [5.781, 1.362, -1.927], [0.0, 0.0, -1.927], [5.781, 6.812, -1.927], [5.781, 8.175, 0.0], [3.854, 4.088, 0.0], [5.781, 2.725, 0.0], [3.854, 9.538, 0.0], [1.927, 8.175, 0.0], [0.0, 4.088, 0.0], [1.927, 2.725, 0.0], [0.0, 9.538, 0.0], [0.0, 0.0, 1.927], [5.781, 6.812, 1.927], [0.0, 5.45, 1.927], [5.781, 1.362, 1.927], [3.854, 0.0, 1.927], [1.927, 6.812, 1.927], [3.854, 5.45, 1.927], [1.927, 1.362, 1.927], [1.927, 2.725, 3.854], [0.0, 9.538, 3.854], [1.927, 8.175, 3.854], [0.0, 4.088, 3.854], [5.781, 2.725, 3.854], [3.854, 9.538, 3.854], [5.781, 8.175, 3.854], [3.854, 4.088, 3.854], [3.851, 5.506, 5.686], [1.927, 1.295, 5.741], [3.867, -0.065, 5.85], [1.921, 6.825, 5.752], [0.008, 5.474, 5.753], [5.758, 1.366, 5.839], [-0.03, 0.014, 5.741], [5.794, 6.821, 5.821], [3.754, 4.206, 7.612], [7.713, 4.171, 7.695], [-0.006, 9.554, 7.717], [5.746, 2.899, 7.641], [1.853, 2.713, 7.559], [3.908, 9.488, 7.836], [2.138, 7.954, 7.793], [5.74, 8.044, 7.84], [7.51, 0.384, 9.58], [1.932, 1.321, 9.532], [2.698, 9.918, 9.894], [0.038, 5.121, 9.891], [3.59, 3.221, 9.868], [0.22, 8.372, 9.871], [5.901, 2.002, 9.866], [2.362, 6.356, 9.921], [5.906, 6.781, 9.998], [7.347, 3.233, 11.527], [7.445, 10.29, 11.819], [7.495, 6.802, 12.073], [3.662, 10.452, 12.095], [3.486, 6.849, 12.128], [3.586, 3.166, 12.32], [1.739, 1.316, 12.291], [5.419, 8.583, 12.32], [1.743, 4.945, 12.338], [5.311, 5.08, 12.404], [5.459, 1.321, 12.378], [1.791, 8.689, 12.458], [7.388, 3.178, 14.529], [7.404, 10.417, 14.559], [7.383, 6.775, 14.696], [3.546, 10.425, 14.684], [3.522, 6.792, 14.713], [3.538, 3.166, 14.781], [1.59, 1.343, 15.208], [5.474, 8.607, 15.226], [5.5, 1.344, 15.22], [5.465, 4.98, 15.264], [1.594, 4.975, 15.265], [1.602, 8.614, 15.263], [1.586, 3.156, 16.828], [5.49, 3.159, 16.827], [1.605, 6.792, 16.861], [5.466, 6.796, 16.848], [1.598, 10.432, 16.81], [5.485, 10.424, 16.796], [7.389, 4.979, 17.505], [3.537, 4.97, 17.515], [7.391, 8.61, 17.487], [3.541, 8.618, 17.487], [7.393, 1.339, 17.45], [3.543, 1.34, 17.449], [1.607, 3.189, 19.606], [5.467, 3.186, 19.6], [1.61, 6.781, 19.64], [5.465, 6.78, 19.639], [1.611, 10.404, 19.573], [5.467, 10.408, 19.573], [7.384, 4.99, 20.311], [3.543, 4.989, 20.308], [7.373, 8.586, 20.267], [3.558, 8.583, 20.258], [7.389, 1.349, 20.195], [3.54, 1.352, 20.184]]}, "structure_relaxed_in_r2scan": {"lattice_angstrom": [[7.707, 0.0, 0.0], [0.0, 10.9, 0.0], [-2.3, 0.162, 37.194]], "species": ["Si", "Si", "Si", "Si", "Si", "Si", "Sc", "Sc", "Sc", "Sc", "Sc", "Sc", "Sc", "P", "P", "P", "Sc", "Sc", "Sc", "Sc", "Sc", "P", "P", "Ga", "Ga", "P", "P", "P", "Ga", "Ga", "Ga", "P", "Ga", "Ga", "Ga", "Ga", "P", "Ga", "P", "P", "P", "Ga", "P", "Ga", "P", "Ga", "P", "Ga", "P", "Ga", "P", "Ga", "P", "Ga", "P", "Ga", "P", "Ga", "P", "Ga", "P", "Ga", "P", "Ga", "P", "Ga", "P", "Ga", "P", "Ga", "P", "Ga", "P", "Ga", "P", "Ga", "P", "Ga", "P", "Ga", "P", "Ga", "P", "Ga", "P", "Ga", "P", "Ga", "P", "Ga", "P", "Ga", "P", "Ga", "P", "Ga", "P", "P", "P", "P", "Ga", "Ga", "P", "Ga", "Ga", "Ga", "P", "Ga", "Ga", "Sc", "Sc", "P", "Ga", "P", "Ga", "P", "Ga", "P", "P", "P", "Sc", "Sc", "Sc", "Sc", "Sc", "Sc", "Sc", "Sc", "Sc", "Sc", "Sc", "Sc", "Si", "Si", "Si", "Si", "Si", "Si", "Si", "Si", "Si", "Si", "Si", "Si", "Sc", "Sc", "Sc", "Sc", "Sc", "Sc", "Sc", "Sc", "Sc", "Sc", "Sc", "Sc", "Si", "Si", "Si", "Si", "Si", "Si"], "cartesian_positions_angstrom": [[5.843, 10.268, -15.424], [1.975, 10.269, -15.398], [5.834, 3.0, -15.379], [1.977, 3.003, -15.378], [1.966, 6.612, -15.258], [5.847, 6.612, -15.254], [3.906, 1.19, -14.96], [0.053, 1.18, -14.944], [3.916, 8.465, -14.843], [3.901, 4.772, -14.69], [0.046, 4.784, -14.665], [0.059, 8.465, -14.693], [5.75, 10.427, -12.585], [0.057, 1.212, -12.492], [3.915, 1.249, -12.474], [3.827, 8.427, -12.343], [5.752, 6.595, -12.388], [2.02, 6.598, -12.308], [2.059, 10.41, -12.42], [1.96, 2.873, -12.153], [5.862, 2.895, -12.14], [3.896, 4.742, -11.958], [0.036, 4.78, -11.96], [0.04, 8.722, -11.747], [5.371, 8.798, -10.545], [2.114, 1.322, -9.813], [5.988, 1.522, -9.739], [1.807, 6.971, -9.68], [0.113, 10.858, -9.794], [3.674, 5.503, -9.637], [7.695, 5.526, -9.633], [5.652, 6.769, -9.43], [4.162, 10.951, -9.57], [1.931, 2.602, -7.802], [5.809, 2.714, -7.75], [1.918, 8.24, -7.692], [3.821, 4.028, -7.78], [5.782, 8.206, -7.526], [0.03, 4.056, -7.77], [-0.013, 9.571, -7.728], [3.869, 9.573, -7.631], [-0.015, 0.008, -5.788], [5.796, 6.746, -5.722], [0.046, 5.422, -5.817], [5.773, 1.385, -5.782], [3.839, 0.035, -5.742], [1.944, 6.82, -5.796], [3.839, 5.412, -5.828], [1.906, 1.369, -5.781], [1.927, 2.725, -3.854], [0.0, 9.538, -3.854], [1.927, 8.175, -3.854], [0.0, 4.088, -3.854], [5.781, 2.725, -3.854], [3.854, 9.538, -3.854], [5.781, 8.175, -3.854], [3.854, 4.088, -3.854], [3.854, 5.45, -1.927], [1.927, 1.362, -1.927], [3.854, 0.0, -1.927], [1.927, 6.812, -1.927], [0.0, 5.45, -1.927], [5.781, 1.362, -1.927], [0.0, 0.0, -1.927], [5.781, 6.812, -1.927], [5.781, 8.175, 0.0], [3.854, 4.088, 0.0], [5.781, 2.725, 0.0], [3.854, 9.538, 0.0], [1.927, 8.175, 0.0], [0.0, 4.088, 0.0], [1.927, 2.725, 0.0], [0.0, 9.538, 0.0], [0.0, 0.0, 1.927], [5.781, 6.812, 1.927], [0.0, 5.45, 1.927], [5.781, 1.362, 1.927], [3.854, 0.0, 1.927], [1.927, 6.812, 1.927], [3.854, 5.45, 1.927], [1.927, 1.362, 1.927], [1.927, 2.725, 3.854], [0.0, 9.538, 3.854], [1.927, 8.175, 3.854], [0.0, 4.088, 3.854], [5.781, 2.725, 3.854], [3.854, 9.538, 3.854], [5.781, 8.175, 3.854], [3.854, 4.088, 3.854], [3.852, 5.502, 5.701], [1.934, 1.302, 5.736], [3.872, -0.069, 5.862], [1.924, 6.82, 5.742], [0.01, 5.476, 5.761], [5.765, 1.368, 5.835], [-0.022, 0.008, 5.758], [5.793, 6.825, 5.809], [3.763, 4.208, 7.63], [7.718, 4.191, 7.708], [0.026, 9.524, 7.712], [5.764, 2.913, 7.641], [1.855, 2.728, 7.55], [3.909, 9.484, 7.838], [2.129, 7.932, 7.798], [5.769, 8.055, 7.837], [7.493, 0.373, 9.588], [1.911, 1.333, 9.508], [2.724, 9.976, 9.912], [0.025, 5.162, 9.924], [3.592, 3.203, 9.89], [0.223, 8.394, 9.904], [5.928, 2.021, 9.866], [2.374, 6.329, 9.926], [5.894, 6.849, 10.004], [7.35, 3.256, 11.544], [7.458, 10.305, 11.838], [7.518, 6.842, 12.128], [3.666, 10.467, 12.112], [3.517, 6.863, 12.16], [3.584, 3.184, 12.327], [1.721, 1.359, 12.278], [5.434, 8.587, 12.34], [1.75, 4.961, 12.343], [5.342, 5.084, 12.39], [5.456, 1.343, 12.354], [1.801, 8.7, 12.475], [7.37, 3.178, 14.543], [7.392, 10.407, 14.582], [7.362, 6.78, 14.733], [3.538, 10.422, 14.701], [3.506, 6.782, 14.732], [3.526, 3.166, 14.795], [1.579, 1.343, 15.183], [5.46, 8.605, 15.236], [5.488, 1.34, 15.21], [5.455, 4.976, 15.275], [1.582, 4.972, 15.26], [1.594, 8.614, 15.273], [1.579, 3.152, 16.825], [5.482, 3.152, 16.838], [1.598, 6.788, 16.874], [5.456, 6.799, 16.879], [1.597, 10.433, 16.818], [5.475, 10.424, 16.809], [7.38, 4.971, 17.485], [3.531, 4.964, 17.493], [7.384, 8.618, 17.472], [3.534, 8.622, 17.474], [7.384, 1.338, 17.414], [3.536, 1.344, 17.414], [1.6, 3.187, 19.609], [5.462, 3.187, 19.614], [1.602, 6.78, 19.68], [5.46, 6.778, 19.677], [1.605, 10.405, 19.595], [5.461, 10.407, 19.594], [7.381, 4.989, 20.292], [3.533, 4.989, 20.298], [7.369, 8.583, 20.265], [3.55, 8.584, 20.25], [7.385, 1.349, 20.162], [3.533, 1.35, 20.154]]}}], "notes_on_the_results": {"notes": ["in cells 1 and 2 the two interfaces together are rich in the semiconductor's anions, as the search could choose among a face's endings and add atoms; a real contact with fewer to draw on could have another barrier", "in 1 of its 2 cells the two crystals have mixed, so the interface isn't abrupt: the barrier there is that of the mixed layer found, and not of the contact's own crystal and face, and the interface energy includes the heat of that reaction, as far as this thin cell and short search let it go", "the search could add or remove atoms at the chemical potentials given, as if from a reservoir, and the interface energy includes what that gained; had the two crystals been their only source, with pure elements left over, the same cells would give 0.93 J/m², or less if those elements reacted in turn"]}, "run_times": ["structure search with the learned potential PET-MAD, 8 runs (78 to 171 atoms): 376 to 1,009 s each on 16 vCPUs (AMD EPYC, Intel Xeon).", "r²SCAN relaxation in our DFT code, 2 runs (78 to 162 atoms): 61 to 139 s each on 16 vCPUs (Intel Xeon).", "r²SCAN single point in our DFT code (78 atoms): 119 s on 16 vCPUs (AMD EPYC).", "r²SCAN single point in our DFT code (162 atoms): 272 s on 16 vCPUs (Intel Xeon)."]}